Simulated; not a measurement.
{"formula": "LiTaO3", "space_group": "R3c", "property": "vacancy", "of": {"defect": "Ta vacancy", "charge": 0}, "method": {"name": "r²SCAN supercell, relaxed in a fixed cell", "program": "dft", "known_error": "In 25 pure metals the vacancy's energy was 0.3 eV from the measured one on average and up to 1.1 eV off, and five vacancies other than O's in compounds with a gap were 0.2 to 1.1 eV too low; no alloy or metallic compound was checked, and of magnetic compounds only two oxides, whose O vacancies were 0.3 and 0.9 eV too high."}, "notes": ["It is in a supercell of 80 atoms that repeats every 10.3 Å.", "In the compound the chemical potential of Ta is at most its element's, and wherever it is lower, the vacancy costs less by as much.", "Only the neutral defect was calculated, though in a crystal with a gap a charged one may cost less.", "The values leave out spin–orbit coupling.", "The remaining notes are on the crystal's structure and ground state.", "In a wide-gap oxide of Ti, V, Nb, Ta, Mo or W, the gap in r²SCAN is typically 0 to 15% below the measured edge of absorption, by our tests.", "With spin–orbit coupling a gap in r²SCAN is usually too narrow, so it needn't be nearer the real one than the gap without."], "caution": "Some of these results are doubtful; see the notes after them.", "values": {"formation_energy_with_its_atom_put_in_its_element_eV": 15.31, "the_same_with_no_atom_moved_eV": 20.63, "element_as": "bcc Ta (space group Im-3m)", "change_of_net_moment_muB": 1.0}, "structure": {"cell": {"a": 5.136, "c": 13.8}, "sites": [["Li", "6a", 0, 0, 0], ["Ta", "6a", 0, 0, 0.2168], ["O", "18b", 0.0471, 0.3437, 0.2856]], "relaxed_in": "r²SCAN", "starting_structure": "a measured one from the Crystallography Open Database"}, "ground_state": {"method": "r²SCAN", "program": "dft", "energy_above_hull_meV_per_atom": 0, "magnetic_order": "none"}, "notes_on_the_results": {"notes": ["Relaxing moves the nearest atoms: 6 O by between 0.90 Å inwards and 0.17 Å outwards. That counts only the distance from the site, and the whole move is up to 1.82 Å. The distances that shorten by 0.4 Å or more, to under 3.6 Å, are 2 O–O from 2.87 to 1.35 Å, 3 Li–Li from 3.75 to 3.33 Å, 1 O–Ta from 4.60 to 3.25 Å, 1 O–Ta from 3.82 to 3.32 Å, 1 Li–O from 3.39 to 2.90 Å, 1 Li–O from 4.59 to 3.00 Å and 8 more, which may include new bonds. One further Li atom moves by 0.7 Å.", "The crystal's gap in r²SCAN is 4.36 eV, and the vacancy leaves 1.0 electrons in it, about 0.4 eV above the valence band, and 1.0 empty states in it, about 2.0 eV above the valence band. Further filled levels lie up to about 0.2 eV above the valence band.", "Many real oxides, nitrides and halides trap a hole on one or two anions beside a cation's vacancy, and a functional without exact exchange tends to spread it. So such a vacancy's empty levels may lie much deeper in the gap, and nothing here shows that it is a shallow acceptor.", "A learned potential (PET-OMat) gave DFT its first guess. It also pushed the atoms around this vacancy to look for other minima, and the lowest that it reached in that way led DFT to the form that counts. Such a search can miss a still lower one. Six further starting structures for DFT had a new bond or two between the vacancy's anions. Those gave no clearly lower form. Also relaxed: the same site from a starting structure with bonded anions, 0.70 eV higher (its largest move is O's 1.73 Å, its shortest new contact is O–O at 1.30 Å and its highest filled level lies about 0.3 eV above the valence band); the same site from a starting structure with bonded anions, 0.76 eV higher (its largest move is O's 1.85 Å and its shortest new contact is O–O at 1.29 Å); the same site from a starting structure with bonded anions, 1.11 eV higher (its largest move is O's 1.74 Å, its shortest new contact is O–O at 1.31 Å and its highest filled level lies about 0.3 eV above the valence band); the same site from a starting structure with bonded anions, 2.34 eV higher; the same site from a starting structure with bonded anions, 3.21 eV higher; the same site from the undistorted crystal, 4.42 eV higher.", "The remaining notes are on the crystal's structure and ground state.", "Learned potentials relaxed some other structures of this formula and put them higher, and DFT didn't calculate them, so one may still be lower."]}, "run_times": {"this_property": ["The learned potential PET-OMat, relaxations of a supercell with a vacancy (79 atoms, 1 defect position): 68 s on 16 vCPUs (Intel Xeon).", "r²SCAN relaxation in a fixed cell, 17 runs (2×2×2 k-mesh): from 34 s (80 atoms, 6 steps) to 2.3 min (79 atoms, 19 steps) on 16 vCPUs, summing to 23 min.", "r²SCAN single point, 18 runs (79 atoms, spin-polarised): from 26 s (2×2×2 k-mesh) to 84 s (25 k-points) on 16 vCPUs, summing to 12 min.", "r²SCAN single point (10 atoms, 200 k-points): 9 s on 4 vCPUs (AMD EPYC).", "Together these used 9.7 vCPU-hours.", "Its runs, timed or not, include those on the perfect crystal, but not any shared ones behind its element's energy."]}}